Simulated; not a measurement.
{"formula": "Ru2TiSi", "space_group": "Fm-3m", "property": "relaxed structure and ground state", "method": {"name": "r²SCAN0", "program": "dft", "in_general": "The crystal is relaxed with density functional theory in a plane-wave PAW code, using r²SCAN0, a hybrid of r²SCAN with a quarter of exact exchange, with spin. DFT starts from a learned potential's guess (PET-MAD or PET-OMat) where that lies near the starting structure, and from the starting structure too where the guess goes far. A few collinear magnetic orders are tried wherever a moment survives, and the relaxation keeps the starting symmetry unless such an order lowers it. All this is at 0 K, for perfectly ordered crystals, without zero-point energy, spin–orbit coupling, a Hubbard U or long-range dispersion forces. Here r²SCAN relaxes each crystal first and searches its magnetic orders. r²SCAN0 then relaxes it again on a coarser k-mesh, and its energy is corrected to the usual mesh by the change that r²SCAN shows between the two. In HSE06, where we tested it, that leaves an error of about 2 meV per atom in an insulator, and up to 20 in a metal. Where both functionals give a crystal no moments and a gap of over 0.15 eV, and r²SCAN shows that the coarser mesh displaces its structure, that is corrected in the same way.", "caveats": ["r²SCAN0 is meant for wide gaps. In our tests, those that it put under 5 eV were 0.8 eV too wide on average."]}, "structure": {"cell": {"a": 5.917}, "sites": [["Ru", "8c", 0.25, 0.25, 0.25], ["Ti", "4a", 0, 0, 0], ["Si", "4b", 0.5, 0.5, 0.5]], "relaxed_in": "r²SCAN0", "starting_structure": "a calculated one from the Materials Cloud three-dimensional crystals database, as copied in the data set Massive Atomic Diversity", "before_relaxation": {"space_group": "Fm-3m", "cell": {"a": 5.933}, "sites": [["Ru", "8c", 0.25, 0.25, 0.25], ["Ti", "4a", 0, 0, 0], ["Si", "4b", 0.5, 0.5, 0.5]]}}, "values": {"volume_Å3_per_atom": 12.95, "density_g_per_cm3": 8.92, "band_gap_eV": 1.49, "least_direct_gap_eV": 2.06, "magnetic_order": "none"}, "notes_on_the_results": {"notes": ["Relaxed Ru₂TiSi: space group Fm-3m, 4 atoms in the primitive cell, 12.95 Å³ per atom, 8.92 g/cm³", "Neighbours: Ru has 4 Ti at 2.56 Å, 4 Si at 2.56 Å and 6 Ru at 2.96 Å. Ti has 8 Ru at 2.56 Å and 6 Si at 2.96 Å. Si has 8 Ru at 2.56 Å and 6 Ti at 2.96 Å.", "Formation energy: −1.321 eV per atom, from hcp Ru (space group P6_3/mmc), ω-Ti (space group P6/mmm; r²SCAN0 puts this form 25 meV per atom lower than hcp Ti) and Si (space group Fd-3m).", "Magnetism: no moments. No lower state with moments came from a search in r²SCAN, or from a start with high spins in r²SCAN0.", "r²SCAN had relaxed the crystal to 13.23 Å³ per atom.", "Band gap (r²SCAN0): 1.49 eV, indirect, from Γ to X. The least direct gap is 2.06 eV, at Γ. On this structure r²SCAN's gap is 0.06 eV, and its least direct gap is 0.73 eV. r²SCAN0 is meant for wide gaps. In our tests, those that it put under 5 eV were 0.8 eV too wide on average."]}, "run_times": {"this_calculation": ["The learned potential PET-MAD, first guess at the structure, which DFT may not use (4 atoms): 12 s on 4 vCPUs (Intel Xeon).", "r²SCAN single point, 8 runs (4 atoms): from 3 s (1,024 k-points) to 8 s (6×6×6 k-mesh, spin-polarised, light settings) on 4 vCPUs, summing to 32 s.", "r²SCAN relaxation (4 atoms, 7×7×7 k-mesh, 4 steps): 4 s on 4 vCPUs (AMD EPYC 9R45).", "r²SCAN0 single point, 3 runs (4 atoms): from 5 s (5×5×5 k-mesh) to 6 s (7×7×7 k-mesh) on 16 vCPUs (AMD EPYC), summing to 16 s.", "r²SCAN0 single point (4 atoms, 5×5×5 k-mesh, spin-polarised): 11 s on 16 vCPUs (AMD EPYC).", "r²SCAN0 relaxation (4 atoms, 5×5×5 k-mesh, 4 steps): 32 s on 16 vCPUs (Intel Xeon).", "r²SCAN single point with band energies, 2 runs (4 atoms, 1,024 k-points): 3 s (bands at 5 k-points) and 4 s (bands at 145 k-points) on 4 vCPUs (AMD EPYC).", "r²SCAN0 single point with band energies (4 atoms, 7×7×7 k-mesh, bands at 1 k-point): 8 s on 16 vCPUs (AMD EPYC).", "Together these used 22 vCPU-minutes."]}}